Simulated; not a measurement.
{"formula": "Ba3Er2Cu2PtO10", "space_group": "C2/m", "property": "relaxed structure and formation energy", "method": {"name": "r²SCAN+U (U = 3 eV on Cu)", "program": "our DFT code", "known_error": "On oxides, oxysalts and halides of mono- and divalent Cu in our tests, each left out of the fit of its elements' energies, it missed measured formation enthalpies by 0.02 eV per atom on average. Its competing phases and elements may have used one too. Put on one zero, their energies agreed within 0.13 meV per atom in nine of ten, but about one magnetic run in fifty ended in another state."}, "notes": ["A learned potential took the relaxation's first steps, and DFT finished it. No distortion of lower symmetry was looked for, except any that an order of spins or orbitals brings, so the crystal may be unstable against one.", "The values with spin–orbit coupling rest on a further run, with no atom moved and the spins started along c. All the others leave it out.", "The hull is built from a list of measured and predicted phases of these elements, in the same method. Most of those were relaxed by a learned potential and then loosely by DFT, which in a few left the potential's cell as it was.", "The energies of the metals with a U, and of O₂, F₂ and Cl₂, each have a shift that is fitted to measured formation enthalpies.", "A label such as Ba1 counts that element's sites, in the structure's order.", "Our list of phases has no other structure of this formula, so none was compared.", "Er is calculated as trivalent, with its 4f electrons held in the core, so their moment and levels are left out. Its PAW file is pslibrary's, regenerated with an added f projector that was set by agreement with VASP.", "Holding 4f in the core leaves false steps in formation energy from one lanthanide to the next. In our tests against measurement, and relative to La₂O₃, the sesquioxides in plain r²SCAN are bound too weakly by 0.4 eV for each Pr, 0.25 for Nd and 0.1 for Sm, and too strongly by up to 0.1 for Tb to Er and 0.2 for Tm. Gd's and Lu's, with 4f in the valence, are 0.15 and 0.2 too weak on that scale. The steps are smaller in alloys. The energy above the hull mostly cancels these steps. A frozen 4f shell overstates the lanthanides' contraction. In our r²SCAN tests against measured cells, insulators' volumes were typically 2% too large with Pr or Nd and 1 to 2% too small with Dy to Tm, against 0.5% too large with Y, La or Lu.", "In our tests on ten oxides and oxychlorides of divalent Cu, the gap in r²SCAN with a U missed measured ones by 0.4 eV on average, and was from 1.0 too narrow to 0.4 too wide.", "With spin–orbit coupling a gap in r²SCAN+U is usually too narrow, so it needn't be nearer the real one than the gap without.", "Its values with spin–orbit coupling are our DFT code's without it, plus the changes that VASP finds in r²SCAN+U, since our DFT code can't add it with our PAW files that hold 4f electrons in the core.", "r²SCAN+U can choose the wrong magnetic order, or give one to a crystal that really has none.", "Where Cu is beyond divalent, the gap and the moments can be false: r²SCAN with a U gave both to LaCuO₃, whose films are paramagnetic metals (Wang et al., arXiv:2504.07369, 2025)."], "caution": "Some of these results are doubtful; see the notes after them.", "structure": {"cell": {"a": 12.441, "b": 5.803, "c": 7.352, "beta": 105.78}, "sites": [["Ba", "2a", 0, 0, 0], ["Ba", "4i", 0.1525, 0, 0.5391], ["Er", "4i", 0.3104, 0, 0.1255], ["Cu", "4i", 0.4094, 0, 0.7979], ["Pt", "2d", 0, 0.5, 0.5], ["O", "4i", 0.3329, 0, 0.4505], ["O", "8j", 0.0189, 0.2806, 0.7208], ["O", "8j", 0.1841, 0.271, 0.1261]], "relaxed_in": "r²SCAN+U (U = 3 eV on Cu)", "before_relaxation": {"source": "a calculated one from the Materials Project", "space_group": "C2/m", "cell": {"a": 12.539, "b": 5.858, "c": 7.499, "beta": 105.76}, "sites": [["Ba", "2a", 0, 0, 0], ["Ba", "4i", 0.154, 0, 0.5451], ["Er", "4i", 0.3108, 0, 0.1256], ["Cu", "4i", 0.4111, 0, 0.8027], ["Pt", "2d", 0, 0.5, 0.5], ["O", "4i", 0.3316, 0, 0.4445], ["O", "8j", 0.018, 0.2804, 0.7196], ["O", "8j", 0.184, 0.2717, 0.1229]]}}, "values": {"formation_energy_eV_per_atom": -2.518, "energy_above_hull_meV_per_atom": 0, "band_gap_eV": 1.79, "gap_is_direct": false, "least_direct_gap_eV": 1.82, "density_g_per_cm3": 7.99, "volume_Å3_per_atom": 14.19, "magnetic_order_without_4f_moments": "antiferromagnetic", "kind_of_order_is_decided_in_this_method": true, "net_moment_without_4f_moments_μB_per_formula_unit": 0.0, "formation_energy_with_spin_orbit_eV_per_atom": -2.516, "band_gap_with_spin_orbit_eV": 1.67, "dimensions_of_bonding": 3, "is_polar": false, "nearest_neighbours_Å": {"Cu–O": 1.94, "Pt–O": 2.01, "Er–O": 2.22, "Ba–O": 2.5}, "neighbours": {"Ba1": "8 O (4 at 2.68 and 4 at 2.72 Å) [BaO₈ cube]", "Ba2": "9 O (1 at 2.50 and 8 at 2.90 to 3.04 Å) [2 more O at 3.53 Å]", "Er": "7 O at 2.22 to 2.47 Å", "Cu": "5 O (2 at 1.94, 2 at 2.05 and 1 at 2.47 Å) [distorted CuO₅ square pyramid]", "Pt": "6 O (2 at 2.01 and 4 at 2.03 Å) [PtO₆ octahedron, angles 78 to 102°]", "O1": "1 Pt at 2.01 Å, 1 Er at 2.33 Å, 1 Cu at 2.47 Å and 3 Ba (1 at 2.50 and 2 at 2.91 Å)", "O2": "1 Pt at 2.03 Å, 1 Cu at 2.05 Å (Pt–O–Cu 84°), 1 Er at 2.47 Å and 3 Ba (1 at 2.68, 1 at 2.90 and 1 at 2.94 Å)", "O3": "1 Cu at 1.94 Å, 2 Er at 2.22 and 2.29 Å and 2 Ba at 2.72 and 3.04 Å"}, "shortest_distances_of_other_pairs_Å": {"Cu–Pt": 2.72, "Er–Cu": 2.99, "Er–Pt": 3.1, "Cu–Cu": 3.2, "Ba–Cu": 3.25, "Ba–Pt": 3.44, "Er–Er": 3.55, "Ba–Ba": 3.68, "Ba–Er": 3.72}, "lowest_mixture_of_other_formulas": [{"formula": "Ba2Er2CuPtO8", "space_group": "Pnma", "share_of_atoms": 0.389, "formation_energy_eV_per_atom": -2.678, "structure_is_from": "the Materials Project"}, {"formula": "Ba3CuPtO6", "space_group": "C2/c", "share_of_atoms": 0.306, "formation_energy_eV_per_atom": -2.106, "structure_is_by_analogy": true}, {"formula": "BaEr2CuO5", "space_group": "Pnma", "share_of_atoms": 0.25, "formation_energy_eV_per_atom": -3.128, "structure_is_from": "the Materials Project"}, {"formula": "CuO", "space_group": "C2/c", "share_of_atoms": 0.056, "formation_energy_eV_per_atom": -0.813, "structure_is_from": "the Materials Project"}], "energy_above_that_mixture_meV_per_atom": -6}, "notes_on_the_results": {"notes": ["The formation energy is relative to bcc Ba, hcp Er (taken without spin, though weak 5d moments would lower it by about 20 meV per atom), Cu's fitted energy, fcc Pt and O₂'s fitted energy.", "The relaxed crystal is itself among the listed phases, one from the Materials Project, and the Materials Project or the COD lists a sample in its space group.", "Occupations of the d shells' natural orbitals, out of 1 for each spin, with U = 3 eV on Cu: Cu, majority 1.00 × 3, 0.99, 0.98 and minority 1.00 × 3, 0.97, 0.42.", "The electrons with a U may settle in several states, and this is the lowest that a search found in this cell.", "The band gap is indirect, from Γ to a point near k = (0.96, 0.33, −0.04). The least direct gap lies at the zone-boundary point k = (1, 0, 0). Here k is in the reciprocal axes of the conventional cell.", "In VASP's r²SCAN+U, the gap with spin–orbit coupling is 1.97 eV, against 2.09 eV without it. Its band edges weren't searched for again with spin–orbit coupling, so its gap with that may be too wide. VASP's runs for spin–orbit coupling didn't start from its filling of the orbitals, and with a U they may have ended in others."]}, "run_times": {"relaxation_and_ground_state": ["The learned potential PET-OMat, first guess at the structure, which DFT may not use (18 atoms): 10 s on 4 vCPUs (AMD EPYC).", "Our DFT code, r²SCAN+U single point, 10 runs (18 atoms): from 11 s (36 k-points, light settings) to 35 s (48 k-points, spin-polarised, light settings) on 4 vCPUs (AMD EPYC), summing to 4.5 min.", "Our DFT code, r²SCAN+U single point, 12 runs (spin-polarised): from 12 s (36 atoms, 18 k-points, light settings) to 43 s (18 atoms, 180 k-points) on 16 vCPUs (AMD EPYC), summing to 4.0 min.", "Our DFT code, r²SCAN+U search for the lowest filling of the orbitals, 2 runs (18 atoms, 15 k-points, spin-polarised, light settings): 20 to 41 s each on 4 vCPUs (AMD EPYC).", "Our DFT code, r²SCAN+U relaxation (18 atoms, 36 k-points, spin-polarised, 7 steps): 17 s on 16 vCPUs (AMD EPYC).", "Our DFT code, r²SCAN+U single point with band energies, 2 runs (18 atoms, 180 k-points, spin-polarised): 45 s (bands at 40 k-points) and 74 s (bands at 107 k-points) on 16 vCPUs (AMD EPYC)."]}}